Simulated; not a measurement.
{"formula": "K3TiF6", "space_group": "P-1", "property": "a calculation that gave no result", "of": {"calculation": "magnetocrystalline anisotropy", "settings": {"functional": "r2SCAN", "self-consistent": false}}, "method": {"name": "magnetocrystalline anisotropy, for the crystal as relaxed in r²SCAN+U (U = 1.4 eV on Ti)", "program": "dft"}, "notes": ["The remaining notes are on the crystal's structure and ground state.", "In our tests on five chlorides and bromides, the gap in r²SCAN with a U was up to 1.5 eV too narrow. We have tested no fluoride, whose gap may be several eV too narrow.", "r²SCAN+U can choose the wrong magnetic order, or give one to a crystal that really has none.", "A U can give moments to a compound with one d electron that really has none, as it does the metal SrVO₃, and VO₂, whose ions really pair."], "caution": "The crystal's structure or ground state is in some doubt; see the notes after the results.", "structure": {"cell": {"a": 6.004, "b": 6.252, "c": 6.123, "alpha": 91.17, "beta": 117.56, "gamma": 119.03}, "sites": [["K", "1a", 0, 0, 0], ["K", "2i", 0.495, 0.2578, 0.7264], ["Ti", "1g", 0, 0.5, 0.5], ["F", "2i", 0.0437, 0.8009, 0.3683], ["F", "2i", 0.0722, 0.6807, 0.8112], ["F", "2i", 0.4453, 0.6572, 0.6806]], "relaxed_in": "r²SCAN+U (U = 1.4 eV on Ti)", "starting_structure": "a calculated one from the Open Quantum Materials Database"}, "ground_state": {"method": "r²SCAN+U", "program": "dft", "energy_above_hull_meV_per_atom": 15, "magnetic_order": "ferromagnetic", "kind_of_order_is_decided_in_this_method": false}, "notes_on_the_results": {"notes": ["The anisotropy is not settled, since second variation couldn't be solved, and self-consistent runs alone aren't made for an order of so low a symmetry. The finest k-mesh has 60 points, with a smearing of 0.05 eV.", "The remaining notes are on the crystal's structure and ground state.", "The crystal lies 15 meV per atom above another structure of this formula, one built by analogy with a form of K₃TiCl₆, in space group P2_1/c.", "The magnetic order is undecided, since the lowest states are too close to rank with confidence."]}, "run_times": {"this_calculation": ["r²SCAN single point with force-theorem magnetic anisotropy, stopped by an error (10 atoms, 60 k-points, spin-polarised): 19 s on 16 vCPUs (Intel Xeon).", "r²SCAN single point (10 atoms, 60 k-points, spin-polarised): 48 s on 4 vCPUs (Intel Xeon).", "pymatgen, Ewald sums of magnetic dipoles: 1 s on 4 vCPUs (AMD EPYC).", "Together these used 8.3 vCPU-minutes."]}}